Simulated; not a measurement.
{"formula": "NaBaSbSe3", "space_group": "P2_1/c", "property": "orbital make-up of the electronic states", "method": {"name": "r²SCAN+rVV10, with Löwdin's projections of the states", "program": "our DFT code", "known_error": "In our tests on 61 crystals, our DFT code and VASP agreed within 0.05 eV on a centre and 1 point on a share nine times in ten, but another choice of orbitals often changes a share by 10 to 60% of itself, and typically moves a centre by 0.1 eV, or by 0.3 for an early metal's d and 0.7 for a metal's p."}, "notes": ["Our DFT code projects the states on free atoms' orbitals, made orthogonal by Löwdin's method, and our own script averages over energy, so counts and shares are approximate.", "A shell's centre is the mean energy of the middle 80% of its filled states, over all its element's atoms, and its marks are the means around their 10% and 90% points. Its count includes its share of the bonds, so a formally empty shell has one too.", "Energies are from the valence-band top, and states are counted down to −17 eV. A shell may have gaps between its marks, so its centre is a mean and needn't be a level. Weight in a distant band can pull a mark far out, and the centre too.", "The shares of the highest filled and the lowest empty state are means over any states that are degenerate with them. Those within 0.3 eV can differ, since a flatter band nearby can outweigh that state.", "The rest of the states lies in shells that aren't named, such as most elements' outer s, or in no orbital, as between the atoms. Most metals' empty p shells aren't projected on, so their neighbours' counts and shares take in part of that weight.", "The empty d shell of Ba is projected on for the shares, and not for the counts.", "The d shell of Ba is wide enough to take in part of the neighbours' states, so its weight in the filled states can be too high.", "These states are calculated without spin–orbit coupling, which would split Ba 5p, Sb 5p and Se 4p.", "The remaining notes are on the crystal's structure and ground state.", "The gap in r²SCAN+rVV10 is typically 20 to 30% too narrow, by our tests."], "structure": {"cell": {"a": 6.279, "b": 14.773, "c": 8.06, "beta": 104.99}, "sites": [["Na", "4e", 0.2441, 0.2135, 0.072], ["Ba", "4e", 0.3275, 0.5806, 0.7241], ["Sb", "4e", 0.1259, 0.597, 0.1631], ["Se", "4e", 0.1981, 0.0448, 0.8587], ["Se", "4e", 0.2429, 0.7192, 0.3942], ["Se", "4e", 0.2964, 0.1193, 0.3925]], "relaxed_in": "r²SCAN+rVV10", "starting_structure": "a measured one from the Crystallography Open Database"}, "values": {"filled_shells": {"Ba 5p": {"electrons_per_atom": 6.0, "centre_eV": -12.17, "lower_mark_eV": -12.9, "upper_mark_eV": -11.4}, "Sb 5s": {"electrons_per_atom": 1.8, "centre_eV": -8.51, "lower_mark_eV": -13.1, "upper_mark_eV": -2.8}, "Sb 5p": {"electrons_per_atom": 2.7, "centre_eV": null, "lower_mark_eV": null, "upper_mark_eV": -1.0}, "Se 4p": {"electrons_per_atom": 4.9, "centre_eV": -1.59, "lower_mark_eV": -3.9, "upper_mark_eV": -0.5}}, "shares_within_0.3_eV_of_the_valence_band_top_percent": {"Se 4p": 79, "Sb 5p": 9, "Sb 5s": 6, "Ba 5d": 3, "the rest": 3}, "shares_within_0.3_eV_of_the_conduction_band_bottom_percent": {"Sb 5p": 42, "Se 4p": 26, "Ba 5d": 13, "Sb 5s": 7, "the rest": 12}, "shares_of_the_highest_filled_state_percent": {"Se 4p": 70, "Sb 5p": 15, "Sb 5s": 9, "Ba 5d": 3, "the rest": 3}, "shares_of_the_lowest_empty_state_percent": {"Sb 5p": 36, "Se 4p": 25, "Ba 5d": 17, "Sb 5s": 11, "the rest": 11}}, "ground_state": {"method": "r²SCAN+rVV10", "program": "our DFT code", "energy_above_hull_meV_per_atom": 0, "magnetic_order": "none"}, "notes_on_the_results": {"notes": ["Part of Sb 5p lies far down, among the s bands, which pull its lower mark down to −10.1 eV, and can pull its centre too, which comes out at −3.43 eV, so neither is given as a value.", "The highest energy at which Ba 5p holds most of the states is −11.86 eV, with no empty range between that and the next filled states."]}, "run_times": {"this_property": ["Our DFT code, r²SCAN+rVV10 single point with density of states, 2 runs (24 atoms, 48 k-points, 252-point k-mesh for the density of states): 2.3 min each on 16 vCPUs (AMD EPYC).", "Of these, the runs added for the analysis of the shells (methods run: r²SCAN+rVV10) used 37 vCPU-minutes.", "Of these, the runs added for the analysis of the band edges (methods run: r²SCAN+rVV10) used 37 vCPU-minutes.", "A calculation may also rest on runs that weren't added for it."]}}